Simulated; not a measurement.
{"formula": "Zr2AsTe2", "space_group": "R-3m", "property": "Bader charges", "method": {"name": "r²SCAN+rVV10, with Bader's analysis of the density", "program": "our DFT code", "known_error": "In our tests on over 100 crystals, our DFT code's and VASP's mean charges of an element differed by 0.01 e in the median, and by about 0.3 e at most, in perchlorates, where our DFT code's match a calculation with all the electrons."}, "notes": ["A Bader charge is not an oxidation state: in a salt it's usually smaller, and in an alloy it also counts how the atoms share the space.", "Our own script averages the atoms' charges, and gives any maximum of the density on a bond between two like atoms of a non-metal or metalloid to those atoms.", "Electrons between the atoms, as in an electride, count as an atom's unless the density has a maximum there.", "The values leave out spin–orbit coupling."], "values": {"mean_charges_e": {"Zr": 1.68, "As": -1.72, "Te": -0.83}, "mean_basin_volumes_Å3": {"Zr": 14.7, "As": 26.7, "Te": 37.4}}, "structure": {"cell": {"a": 3.901, "c": 29.793}, "sites": [["Zr", "6c", 0, 0, 0.3845], ["As", "3a", 0, 0, 0], ["Te", "6c", 0, 0, 0.2207]], "relaxed_in": "r²SCAN+rVV10", "starting_structure": "a calculated one from the Alexandria database"}, "ground_state": {"method": "r²SCAN+rVV10", "program": "our DFT code", "energy_above_hull_meV_per_atom": 0, "magnetic_order": "none"}, "run_times": {"this_property": ["Our DFT code, r²SCAN+rVV10 single point with Bader charges (5 atoms, 784 k-points): 17 s on 4 vCPUs (AMD EPYC)."]}}